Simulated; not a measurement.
{"formula": "MnSnF6", "space_group": "P312", "property": "Mössbauer parameters", "of": {"nucleus": "119Sn"}, "method": {"name": "r²SCAN", "program": "dft", "known_error": "In our tests its isomer shifts missed 27 measured ones by 0.12 mm/s on average, and its splittings were typically a quarter off, and too large for tin(II)."}, "notes": ["The parameters are for atoms at rest. Velocities are for the γ ray of 23.87 keV. They are calculated without the U, on the structure and in the magnetic order that r²SCAN+U gave. The splitting has the sign of eQVzz, for the excited level's tabulated quadrupole moment Q of −132 mb (Stone, IAEA, INDC(NDS)-0833, 2021).", "The hyperfine field rests on the calculated magnetic order, leaves out its orbital and dipolar parts, and isn't given as a value. At Sb in Pd₂MnSb it was 15% too large (Phys. Rev. C 13, OSTI 7362589).", "The isomer shift is against CaSnO₃ or SnO₂, from the density at the nucleus by a straight line that is fitted to the measured shifts of 27 sites. How well it ranks similar crystals hasn't been tested.", "Spin–orbit coupling is left out, which can move the gradients at and beside Sn. In our tests it moved some heavy elements' by next to nothing, and Bi's in Bi₂Se₃ by over half.", "The gradients are those of the magnetic state, whose order, uneven filling of the orbitals or slight distortion can give a site a gradient or an asymmetry that the structure's symmetry forbids.", "The remaining notes are on the crystal's structure and ground state.", "In our tests on five chlorides and bromides, the gap in r²SCAN with a U was up to 1.5 eV too narrow. We have tested no fluoride, whose gap may be several eV too narrow.", "r²SCAN+U can choose the wrong magnetic order, or give one to a crystal that really has none."], "caution": "The crystal's structure or ground state is in some doubt; see the notes after the results.", "structure": {"cell": {"a": 5.081, "c": 4.893}, "sites": [["Mn", "1a", 0, 0, 0], ["Sn", "1d", "1/3", "2/3", 0.5], ["F", "6l", 0.0271, 0.3455, 0.2614]], "relaxed_in": "r²SCAN+U (U = 1.7 eV on Mn)", "starting_structure": "a calculated one from the Alexandria database"}, "values": {"sites": {"Sn": {"isomer_shift_mm_per_s": -0.28, "quadrupole_splitting_mm_per_s": 0.18, "Vzz_1e21_V_per_m2": -2.21, "asymmetry": 0.0, "Vzz_axis": "along c", "contact_hyperfine_field_T": null}}}, "ground_state": {"method": "r²SCAN+U", "program": "dft", "energy_above_hull_meV_per_atom": 8, "magnetic_order": "antiferromagnetic"}, "notes_on_the_results": {"notes": ["At Sn the calculation gives a contact hyperfine field of size 0.0 to 12.6 T.", "By Löwdin's projections, Sn's valence shell holds 0.71 s and 1.19 p electrons, of which the p orbital along the axis of Vzz holds 0.41 electrons, and the two across it 0.39 each on average. These counts move charge from anions to cations, so they compare only between sites with like neighbours, and to about 0.03 electron. In our tests an imbalance of under 0.2 electron followed the gradient poorly. In a few test crystals an s electron was worth about +3.6 mm/s of shift, and a p electron −0.4.", "The remaining notes are on the crystal's structure and ground state.", "The crystal lies 8 meV per atom above another structure of this formula, one from the Materials Project in space group R-3."]}, "run_times": {"this_property": ["r²SCAN single point, 2 runs (32 atoms, spin-polarised): 18 s (30 k-points) and 18 s (98 k-points) on 16 vCPUs (AMD EPYC).", "r²SCAN single point with electric field gradients (32 atoms, 98 k-points, spin-polarised): 82 s on 16 vCPUs (AMD EPYC).", "r²SCAN single point (32 atoms, 98 k-points, spin-polarised): 1.8 min on 16 vCPUs (AMD EPYC).", "Together these used 60 vCPU-minutes."]}}